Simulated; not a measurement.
{"material": "Ba₀.₅Sr₀.₅HfO₃/Y₀.₅Bi₀.₅Sc₀.₂₅Lu₀.₇₅O₃ on Y₀.₅Bi₀.₅Sc₀.₂₅Lu₀.₇₅O₃(001)", "family": "junctions of perovskite oxides", "design": {"substrate": "Y0.5Bi0.5Sc0.25Lu0.75O3", "face": "001", "first": "Ba0.5Sr0.5HfO3", "second": "Y0.5Bi0.5Sc0.25Lu0.75O3"}, "junction": "Ba₀.₅Sr₀.₅HfO₃/Y₀.₅Bi₀.₅Sc₀.₂₅Lu₀.₇₅O₃ on Y₀.₅Bi₀.₅Sc₀.₂₅Lu₀.₇₅O₃(001)", "structure": "perovskite", "substrate": "Y₀.₅Bi₀.₅Sc₀.₂₅Lu₀.₇₅O₃", "face": "(001)", "method": {"program": "dft", "version": "0.2.0 for most permittivities and relaxations of superlattices", "settings": "PAW at 520 eV. Each layer is relaxed in r²SCAN as a strained bulk crystal. Its band edges are those of a dielectric-dependent hybrid, which is PBE0 with its share of exact exchange set once to the inverse of the layer's electronic permittivity in r²SCAN. r²SCAN adds the shifts from a finer k-mesh and from spin–orbit coupling. The potentials at the atoms of an r²SCAN superlattice line up the two layers, whose middles are held while the interfaces relax, and the barriers are the mean of its two interfaces'."}, "check_against_measurements": {"summary": "The barrier for holes was compared with five measured junctions (Schafranek et al., 2011; Treske et al., 2015; Baniecki et al., 2017; Kim et al., 2019; Hoffmann et al., 2026), which are too few for a verdict. Two of the five are photoemission values that their authors think 0.3 and 0.4 eV too small, and two more junctions were left out since laboratories disagree. Its mean error was 0.58 eV in a value, more than the measured values' mean size of 0.34 eV, and 0.43 eV in a change between two junctions, which beats predicting no change (0.73 eV) only through one of the five. Two barriers calculated as 1.1 eV were measured as 0.16 and 0.30 eV, and one calculated as −0.54 eV as 0.15 eV. HSE06, which hadn't been chosen beforehand, did better on the same five, with 0.37 eV in a value and 0.16 eV in a change. The barrier for electrons did worse than predicting no change, with a mean error of 1.2 eV on six junctions, whose values were derived from valence offsets and gaps, or from tunnelling fits that their authors call underestimates (Kim et al., 2017 and 2019; Cho et al., 2021). Alloys and the gaps are unchecked.", "properties": {"barrier for holes": {"bar": "missed, with too few cases, an error in a change of 0.43 eV, against a bar of 0.35 and 0.73 for predicting no change, and an error in a value of 0.58 eV, against a bar of 0.17", "least_change_taken_as_resolved": "0.75 eV"}}, "failed": {"barrier for electrons": "an error in a change of 0.83 eV, against a bar of 0.13 and 0.27 for predicting no change"}}, "warnings": "An alloy is one small ordered cell, the interfaces are undoped, and the atoms don't vibrate. Whether a layer could be grown, or would relax its strain, separate or take another structure, is untested. Each bulk layer keeps a centre of inversion, so a ferroelectric is calculated unpolarised. The superlattice's free planes can polarise. In five junctions with a titanate, barring their moves in the plane changed the r²SCAN line-up by up to 0.05 eV. Relaxed in the DFT code's r²SCAN, eleven alloys' lattice constants lay from 0.1% below to 0.8% above the interpolated ones, so an alloy's strains can be out by that much. Two B cations in equal amounts are in rock-salt order, whose gap may be far from a random alloy's. The layers share an AO plane at one interface and a BO₂ plane at the other, and the barriers are the mean of the two. Those planes leave no charge even where the cations' valences differ, so any electron gas is left out.", "definitions": "The barrier for electrons is the second layer's conduction edge less the first's, and that for holes is the first's valence edge less the second's. Of the four methods, the last is the result, and the only one that the check against measurements speaks of. The substrate only sets the lattice in the plane. Strain is positive under tension, against a lattice that in an alloy is interpolated linearly between calculated ones.", "barriers_from_the_first_layer_into_the_second_eV": {"r²SCAN": {"electrons": 0.39, "holes": -1.188}, "HSE06": {"electrons": 0.316, "holes": -1.364}, "dielectric-dependent hybrid": {"electrons": 0.221, "holes": -1.528}, "that hybrid with spin–orbit coupling": {"electrons": -0.317, "holes": -1.545}}, "calculated_alignment": "straddling (type I)", "layers": [{"material": "Ba₀.₅Sr₀.₅HfO₃", "is_an_ordered_model_of_an_alloy": true, "strains_along_the_cell_vectors_in_the_plane_percent": [-1.21, -1.21], "principal_strains_in_the_plane_percent": [-1.21, -1.21], "strain_along_the_growth_percent": 1.35, "mean_bonds_A": {"Hf–O": 2.076}, "mean_B_O_B_angles_degrees": {"in the plane": 161.9, "across the plane": 180.0}, "electronic_permittivity_r2scan": 4.22, "share_of_exact_exchange": 0.237, "orbitals_of_the_edges_r2scan": {"valence": {"O 2p": 0.996}, "conduction": {"O 2p": 0.018, "Hf 5d": 0.981}}, "gap_eV": {"r²SCAN": 4.469, "HSE06": 5.469, "dielectric-dependent hybrid": 6.106, "that hybrid with spin–orbit coupling": 6.009}, "structure_before_relaxing_A": {"symbols": ["O", "O", "O", "O", "O", "O", "O", "O", "O", "O", "O", "O", "Hf", "Hf", "Hf", "Hf", "Ba", "Sr", "Ba", "Sr"], "cell": [[5.773, 0.0, 0.0], [0.0, 5.773, 0.0], [0.0, 0.0, 8.324832]], "positions": [[1.298925, 1.587575, -0.208138], [4.185425, 1.298925, 0.208138], [1.587575, 4.474075, -0.208138], [4.474075, 4.185425, 0.208138], [0.288627, 0.0, 2.081208], [2.597873, 2.8865, 2.081208], [1.587575, 1.298925, 4.370554], [4.474075, 1.587575, 3.954279], [1.298925, 4.185425, 4.370554], [4.185425, 4.474075, 3.954279], [-0.288627, 0.0, 6.243624], [3.175127, 2.8865, 6.243624], [0.0, 0.0, 0.0], [2.8865, 2.8865, 0.0], [0.0, 0.0, 4.162416], [2.8865, 2.8865, 4.162416], [2.8865, 0.0, 2.081208], [0.0, 2.8865, 2.081208], [2.8865, 0.0, 6.243624], [0.0, 2.8865, 6.243624]]}, "structure_after_relaxing_A": {"symbols": ["O", "O", "O", "O", "O", "O", "O", "O", "O", "O", "O", "O", "Hf", "Hf", "Hf", "Hf", "Ba", "Sr", "Ba", "Sr"], "cell": [[5.773, 0.0, 0.0], [0.0, 5.773, 0.0], [0.0, 7.5e-05, 8.375374]], "positions": [[1.193656, 1.692917, 8.375531], [4.118982, 1.232484, -0.000121], [1.654018, 4.54059, 8.375496], [4.579344, 4.080158, -0.000156], [-0.000153, 1.9e-05, 2.093844], [2.886769, 2.886519, 2.093844], [1.654018, 1.232522, 4.187566], [4.579344, 1.69288, 4.187843], [1.193656, 4.080195, 4.187531], [4.118982, 4.540553, 4.187808], [5.773153, 5.6e-05, 6.281531], [2.886231, 2.886556, 6.281531], [-0.0, 0.0, -0.0], [2.8865, 2.8865, -0.0], [-0.0, 3.7e-05, 4.187687], [2.8865, 2.886537, 4.187687], [2.886504, 1.9e-05, 2.093844], [-5.3e-05, 2.886519, 2.093844], [2.886496, 5.6e-05, 6.281531], [5.3e-05, 2.886556, 6.281531]]}}, {"material": "Y₀.₅Bi₀.₅Sc₀.₂₅Lu₀.₇₅O₃", "is_an_ordered_model_of_an_alloy": true, "strains_along_the_cell_vectors_in_the_plane_percent": [0.0, 0.0], "principal_strains_in_the_plane_percent": [0.0, 0.0], "strain_along_the_growth_percent": 0.11, "mean_bonds_A": {"Sc–O": 2.139, "Lu–O": 2.21}, "mean_B_O_B_angles_degrees": {"in the plane": 138.6, "across the plane": 135.1}, "electronic_permittivity_r2scan": 4.89, "share_of_exact_exchange": 0.204, "orbitals_of_the_edges_r2scan": {"valence": {"O 2p": 0.796, "Lu 4f": 0.046, "Bi 6s": 0.149}, "conduction": {"O 2s": 0.095, "O 2p": 0.179, "Sc 3d": 0.081, "Lu 6s": 0.016, "Lu 5d": 0.087, "Y 4d": 0.057, "Bi 6p": 0.474}}, "gap_eV": {"r²SCAN": 3.671, "HSE06": 4.421, "dielectric-dependent hybrid": 4.798, "that hybrid with spin–orbit coupling": 4.147}, "structure_before_relaxing_A": {"symbols": ["O", "O", "O", "O", "O", "O", "O", "O", "O", "O", "O", "O", "Sc", "Lu", "Lu", "Lu", "Y", "Bi", "Y", "Bi"], "cell": [[5.773, 0.0, 0.0], [0.0, 5.773, 0.0], [0.0, 0.0, 8.164]], "positions": [[1.298925, 1.587575, -0.204106], [4.185425, 1.298925, 0.204106], [1.587575, 4.474075, -0.204106], [4.474075, 4.185425, 0.204106], [0.288641, 0.0, 2.041], [2.597859, 2.8865, 2.041], [1.298925, 1.587575, 4.286106], [4.185425, 1.298925, 3.877894], [1.587575, 4.474075, 4.286106], [4.474075, 4.185425, 3.877894], [-0.288641, 0.0, 6.123], [3.175141, 2.8865, 6.123], [0.0, 0.0, 0.0], [2.8865, 2.8865, 0.0], [0.0, 0.0, 4.082], [2.8865, 2.8865, 4.082], [2.8865, 0.0, 2.041], [0.0, 2.8865, 2.041], [2.8865, 0.0, 6.123], [0.0, 2.8865, 6.123]]}, "structure_after_relaxing_A": {"symbols": ["O", "O", "O", "O", "O", "O", "O", "O", "O", "O", "O", "O", "Sc", "Lu", "Lu", "Lu", "Y", "Bi", "Y", "Bi"], "cell": [[5.773, 0.0, 0.0], [0.0, 5.773, 0.0], [-0.020816, -0.009349, 8.173041]], "positions": [[1.059026, 1.729234, 7.612931], [3.959591, 1.026097, 0.496599], [1.792592, 4.737555, 7.676443], [4.693158, 4.034418, 0.56011], [0.790937, 0.231497, 1.98967], [2.121232, 3.282407, 2.036513], [1.088959, 1.777721, 4.721099], [3.883094, 1.022044, 3.535186], [1.86909, 4.741607, 4.637855], [4.663224, 3.98593, 3.451942], [4.961246, -0.240846, 6.183371], [3.630951, 2.481244, 6.136528], [-0.0, 0.0, -0.0], [2.8865, 2.8865, -0.0], [-0.010408, -0.004674, 4.086521], [2.876092, 2.881826, 4.086521], [2.936712, -0.273353, 2.005725], [-0.074996, 2.682495, 2.000748], [2.815472, 0.264004, 6.167316], [0.05418, 3.081156, 6.172293]]}}], "superlattice": {"thicknesses_A": {"Ba₀.₅Sr₀.₅HfO₃": 23.0, "Y₀.₅Bi₀.₅Sc₀.₂₅Lu₀.₇₅O₃": 26.6}, "atoms_held": [1, 3, 6, 8, 11, 14, 17, 20, 23, 26, 29, 31, 34, 36, 39, 42, 45, 48, 51, 53, 56, 59, 63, 66, 70, 73, 76, 79, 82, 85, 89, 92, 95, 98, 102, 105, 108, 111, 115, 118], "structure_before_relaxing_A": {"symbols": ["O", "O", "O", "O", "O", "O", "O", "O", "O", "O", "O", "O", "O", "O", "O", "O", "O", "O", "O", "O", "O", "O", "O", "O", "O", "O", "O", "O", "O", "O", "O", "O", "O", "Hf", "Hf", "Hf", "Hf", "Hf", "Hf", "Hf", "Hf", "Hf", "Hf", "Hf", "Ba", "Ba", "Ba", "Sr", "Sr", "Sr", "Ba", "Ba", "Sr", "Sr", "Sr", "O", "O", "O", "O", "O", "O", "O", "O", "O", "O", "O", "O", "O", "O", "O", "O", "O", "O", "O", "O", "O", "O", "O", "O", "O", "O", "O", "O", "O", "O", "O", "O", "O", "O", "O", "O", "O", "O", "O", "Sc", "Sc", "Sc", "Lu", "Lu", "Lu", "Lu", "Lu", "Lu", "Lu", "Lu", "Lu", "Lu", "Y", "Y", "Y", "Bi", "Bi", "Bi", "Y", "Y", "Y", "Y", "Bi", "Bi", "Bi"], "cell": [[5.773, 0.0, 0.0], [0.0, 5.773, 0.0], [-0.067652, -0.030178, 49.594662]], "positions": [[1.193656, 1.692842, 0.000157], [1.193656, 1.692917, 8.375531], [1.193656, 1.692992, 16.750905], [4.118982, 1.232559, 8.375253], [4.118982, 1.232634, 16.750627], [1.654018, 4.540515, 0.000122], [1.654018, 4.54059, 8.375496], [1.654018, 4.540665, 16.75087], [4.579344, 4.080233, 8.375218], [4.579344, 4.080308, 16.750592], [-0.000153, 1.9e-05, 2.093844], [-0.000153, 9.4e-05, 10.469218], [-0.000153, 0.000169, 18.844592], [2.886769, 2.886519, 2.093844], [2.886769, 2.886594, 10.469218], [2.886769, 2.886669, 18.844592], [1.654018, 1.232522, 4.187566], [1.654018, 1.232597, 12.56294], [1.654018, 1.232672, 20.938314], [4.579344, 1.69288, 4.187843], [4.579344, 1.692955, 12.563217], [4.579344, 1.69303, 20.938591], [1.193656, 4.080195, 4.187531], [1.193656, 4.08027, 12.562905], [1.193656, 4.080345, 20.938279], [4.118982, 4.540553, 4.187808], [4.118982, 4.540628, 12.563182], [4.118982, 4.540703, 20.938556], [0.000153, 5.6e-05, 6.281531], [0.000153, 0.000131, 14.656905], [2.886231, 2.886556, 6.281531], [2.886231, 2.886631, 14.656905], [2.886231, 2.886706, 23.032279], [-0.0, 0.0, -0.0], [-0.0, 7.5e-05, 8.375374], [-0.0, 0.00015, 16.750748], [2.8865, 2.886575, 8.375374], [2.8865, 2.88665, 16.750748], [-0.0, 3.7e-05, 4.187687], [-0.0, 0.000112, 12.563061], [-0.0, 0.000187, 20.938435], [2.8865, 2.886537, 4.187687], [2.8865, 2.886612, 12.563061], [2.8865, 2.886687, 20.938435], [2.886504, 1.9e-05, 2.093844], [2.886504, 9.4e-05, 10.469218], [2.886504, 0.000169, 18.844592], [-5.3e-05, 2.886519, 2.093844], [-5.3e-05, 2.886594, 10.469218], [-5.3e-05, 2.886669, 18.844592], [2.886496, 5.6e-05, 6.281531], [2.886496, 0.000131, 14.656905], [5.3e-05, 2.886556, 6.281531], [5.3e-05, 2.886631, 14.656905], [5.3e-05, 2.886706, 23.032279], [1.074638, 1.736452, 24.515429], [1.053822, 1.727103, 32.68847], [1.033006, 1.717754, 40.861511], [3.954387, 1.023966, 25.572138], [3.933571, 1.014617, 33.745179], [3.912755, 1.005268, 41.91822], [3.959591, 1.026097, 0.496599], [1.808204, 4.744773, 24.578941], [1.787388, 4.735424, 32.751982], [1.766572, 4.726075, 40.925023], [4.687954, 4.032287, 25.635649], [4.667138, 4.022938, 33.80869], [4.646322, 4.013589, 41.981731], [4.693158, 4.034418, 0.56011], [0.785733, 0.229366, 27.065209], [0.764917, 0.220017, 35.23825], [0.744101, 0.210668, 43.411291], [2.116028, 3.280276, 27.112052], [2.095212, 3.270927, 35.285093], [2.074396, 3.261578, 43.458134], [1.083755, 1.77559, 29.796638], [1.062939, 1.766241, 37.969679], [1.042123, 1.756892, 46.14272], [3.87789, 1.019913, 28.610725], [3.857074, 1.010564, 36.783766], [3.836258, 1.001215, 44.956807], [1.863886, 4.739476, 29.713394], [1.84307, 4.730127, 37.886435], [1.822254, 4.720778, 46.059476], [4.65802, 3.983799, 28.527481], [4.637204, 3.97445, 36.700522], [4.616388, 3.965101, 44.873563], [4.976858, 5.539372, 23.085869], [4.956042, 5.530023, 31.25891], [4.935226, 5.520674, 39.431951], [4.91441, 5.511325, 47.604992], [3.625747, 2.479113, 31.212067], [3.604931, 2.469764, 39.385108], [3.584115, 2.460415, 47.558149], [-0.005204, -0.002131, 25.075539], [-0.02602, -0.01148, 33.24858], [-0.046836, -0.020829, 41.421621], [2.881296, 2.884369, 25.075539], [2.86048, 2.87502, 33.24858], [2.839664, 2.865671, 41.421621], [2.8865, 2.8865, -0.0], [-0.015612, -0.006805, 29.16206], [-0.036428, -0.016154, 37.335101], [-0.057244, -0.025503, 45.508142], [2.870888, 2.879695, 29.16206], [2.850072, 2.870346, 37.335101], [2.829256, 2.860997, 45.508142], [2.931508, 5.497516, 27.081264], [2.910692, 5.488167, 35.254305], [2.889876, 5.478818, 43.427346], [5.6928, 2.680364, 27.076287], [5.671984, 2.671015, 35.249328], [5.651168, 2.661666, 43.422369], [2.831084, 0.271222, 23.069814], [2.810268, 0.261873, 31.242855], [2.789452, 0.252524, 39.415896], [2.768636, 0.243175, 47.588937], [0.048976, 3.079025, 31.247832], [0.02816, 3.069676, 39.420873], [0.007344, 3.060327, 47.593914]]}, "structure_after_relaxing_A": {"symbols": ["O", "O", "O", "O", "O", "O", "O", "O", "O", "O", "O", "O", "O", "O", "O", "O", "O", "O", "O", "O", "O", "O", "O", "O", "O", "O", "O", "O", "O", "O", "O", "O", "O", "Hf", "Hf", "Hf", "Hf", "Hf", "Hf", "Hf", "Hf", "Hf", "Hf", "Hf", "Ba", "Ba", "Ba", "Sr", "Sr", "Sr", "Ba", "Ba", "Sr", "Sr", "Sr", "O", "O", "O", "O", "O", "O", "O", "O", "O", "O", "O", "O", "O", "O", "O", "O", "O", "O", "O", "O", "O", "O", "O", "O", "O", "O", "O", "O", "O", "O", "O", "O", "O", "O", "O", "O", "O", "O", "O", "Sc", "Sc", "Sc", "Lu", "Lu", "Lu", "Lu", "Lu", "Lu", "Lu", "Lu", "Lu", "Lu", "Y", "Y", "Y", "Bi", "Bi", "Bi", "Y", "Y", "Y", "Y", "Bi", "Bi", "Bi"], "cell": [[5.773, 0.0, 0.0], [0.0, 5.773, 0.0], [-0.067652, -0.030178, 49.594662]], "positions": [[1.125793, 1.680112, -0.452469], [1.193656, 1.692917, 8.375531], [1.187836, 1.686241, 16.734583], [4.118982, 1.232559, 8.375253], [4.127385, 1.247333, 16.798122], [1.769796, 4.743638, -0.464538], [1.654018, 4.54059, 8.375496], [1.645397, 4.536904, 16.723988], [4.579344, 4.080233, 8.375218], [4.554284, 4.092564, 16.771786], [0.150822, 0.104834, 2.07533], [-0.000153, 9.4e-05, 10.469218], [0.055505, -0.098425, 18.866859], [2.612822, 2.885484, 2.141139], [2.886769, 2.886594, 10.469218], [2.741997, 2.8783, 18.861841], [1.602524, 1.248687, 4.290027], [1.654018, 1.232597, 12.56294], [1.736656, 1.101451, 21.231092], [4.506214, 1.629812, 4.15299], [4.579344, 1.692955, 12.563217], [4.622007, 1.723324, 20.674104], [1.187733, 4.093984, 4.303309], [1.193656, 4.08027, 12.562905], [1.137707, 4.025225, 21.005623], [4.150881, 4.479843, 4.111583], [4.118982, 4.540628, 12.563182], [3.974691, 4.625537, 21.04837], [-0.057177, 0.016087, 6.286642], [0.000153, 0.000131, 14.656905], [2.940372, 2.894518, 6.295515], [2.886231, 2.886631, 14.656905], [3.251154, 2.539396, 22.951103], [-0.085689, -0.016033, -0.046582], [0.0, 7.5e-05, 8.375374], [0.00095, -0.000409, 16.762155], [2.8865, 2.886575, 8.375374], [2.874138, 2.887321, 16.755131], [-0.007075, -0.015125, 4.192599], [0.0, 0.000112, 12.563061], [-0.00921, 0.025394, 20.984371], [2.855829, 2.873721, 4.196682], [2.8865, 2.886612, 12.563061], [2.888791, 2.898219, 20.959902], [2.851929, -0.023729, 2.130551], [2.886504, 9.4e-05, 10.469218], [2.888528, 0.014958, 18.882059], [0.039883, 2.810519, 2.25354], [-5.3e-05, 2.886594, 10.469218], [0.033204, 2.94086, 18.787851], [2.88541, -0.014801, 6.283017], [2.886496, 0.000131, 14.656905], [-0.032042, 2.857533, 6.303958], [5.3e-05, 2.886631, 14.656905], [-0.056844, 3.039912, 22.994999], [0.967321, 1.878317, 24.795772], [1.053822, 1.727103, 32.68847], [1.044162, 1.713679, 40.852793], [3.921636, 0.986331, 25.329198], [3.933571, 1.014617, 33.745179], [3.939409, 1.020979, 41.923863], [3.969734, 1.010446, 0.136721], [1.868291, 4.796697, 24.412518], [1.787388, 4.735424, 32.751982], [1.767577, 4.721823, 40.912788], [4.716628, 4.054992, 25.449325], [4.667138, 4.022938, 33.80869], [4.642592, 4.027177, 41.979041], [4.862619, 3.912948, 0.29333], [0.843997, 0.210206, 27.044208], [0.764917, 0.220017, 35.23825], [0.790243, 0.218792, 43.399598], [2.114496, 3.349953, 27.077574], [2.095212, 3.270927, 35.285093], [2.073998, 3.270112, 43.450609], [1.122063, 1.776939, 29.78878], [1.062939, 1.766241, 37.969679], [1.141349, 1.685229, 46.230171], [3.920623, 1.089447, 28.507124], [3.857074, 1.010564, 36.783766], [3.901809, 1.026509, 44.936379], [1.837889, 4.729015, 29.74834], [1.84307, 4.730127, 37.886435], [1.859834, 4.718677, 46.069397], [4.588995, 4.097063, 28.371696], [4.637204, 3.97445, 36.700522], [4.627322, 3.984352, 44.845481], [5.313285, 5.798334, 22.996188], [4.949692, 5.536328, 31.23523], [4.935226, 5.520674, 39.431951], [4.969355, 5.4982, 47.562994], [3.635319, 2.488721, 31.192157], [3.604931, 2.469764, 39.385108], [3.604982, 2.506065, 47.515969], [0.151627, 0.036922, 25.069802], [-0.02602, -0.01148, 33.24858], [-0.026705, -0.019211, 41.41345], [2.823536, 2.898888, 25.053709], [2.86048, 2.87502, 33.24858], [2.836708, 2.867293, 41.42046], [2.965111, 2.948057, -0.003177], [-0.001323, 0.010252, 29.126878], [-0.036428, -0.016154, 37.335101], [0.0066, -0.030296, 45.469884], [2.902508, 2.917617, 29.129269], [2.850072, 2.870346, 37.335101], [2.833061, 2.868076, 45.491799], [3.040827, 5.51955, 27.020932], [2.910692, 5.488167, 35.254305], [2.940078, 5.478966, 43.431365], [5.746118, 2.709031, 26.919606], [5.671984, 2.671015, 35.249328], [5.636849, 2.661997, 43.404479], [3.095502, 0.259826, 23.085302], [2.799035, 0.272482, 31.241542], [2.789452, 0.252524, 39.415896], [2.770532, 0.304293, 47.586558], [0.079941, 3.081989, 31.228508], [0.02816, 3.069676, 39.420873], [0.004759, 3.040643, 47.66156]]}}, "run_times": ["r²SCAN relaxation of a strained layer in the DFT code, 4 runs (20 atoms): 37 to 358 s each on 16 vCPUs (AMD EPYC, Intel Xeon).", "r²SCAN bands and permittivity of a strained layer in the DFT code, 2 runs (20 atoms): 111 to 117 s each on 16 vCPUs (AMD EPYC).", "r²SCAN, HSE06, dielectric-dependent hybrid and spin–orbit levels of a strained layer in the DFT code, 2 runs (20 atoms): 321 to 349 s each on 16 vCPUs (AMD EPYC, Intel Xeon).", "r²SCAN relaxation of the superlattice (120 atoms): 459 s on 16 vCPUs (AMD EPYC)."]}